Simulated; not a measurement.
{"formula": "PrCo3P2", "space_group": "Pmmn", "property": "relaxed structure and formation energy", "method": {"name": "r²SCAN", "program": "our DFT code", "known_error": "On magnetic metals in our tests, it missed measured formation enthalpies by 0.08 eV per atom and volumes by 2% on average. Its competing phases and elements may have used any of our builds. Put on one zero, their energies agreed within 0.13 meV per atom in nine of ten, but about one magnetic run in fifty ended in another state."}, "notes": ["A learned potential took the relaxation's first steps, and DFT finished it. No distortion of lower symmetry was looked for, except any that an order of spins or orbitals brings, so the crystal may be unstable against one.", "The hull is built from a list of measured and predicted phases of these elements, in the same method. Most of those were relaxed by a learned potential and then loosely by DFT, which in a few left the potential's cell as it was.", "The states at the Fermi level are averaged over about 0.1 eV.", "A label such as Pr1 counts that element's sites, in the structure's order.", "The formation energy is relative to double hcp Pr, ferromagnetic fcc Co (lower in r²SCAN than its usual form) and black P (measured enthalpies usually start from red P or else from white P, which lies higher).", "Our list of phases has no other structure of this formula, so none was compared.", "Pr is calculated as trivalent, with its 4f electrons held in the core, so their moment and levels are left out. Its PAW file is pslibrary's, regenerated with an added f projector that was set by agreement with VASP.", "Holding 4f in the core leaves false steps in formation energy from one lanthanide to the next. The energy above the hull mostly cancels these steps. r²SCAN puts the magnetic metals Cr, Fe and Co too low in energy beside many of their compounds, so one that has been made can seem unstable, most of all where that element is among its competing phases. In our tests, the formation energies of CoSb, Co₂P, Zr₂Co, HfCo₂, FeGe, FeSi and Cr₃Si lay about 0.1 to 0.2 eV per atom above measured ones, but those of Pt's alloys with Cr or Fe (CrPt₃, FePt, FePt₃ and Fe₃Pt) lay about as far below. A frozen 4f shell overstates the lanthanides' contraction.", "r²SCAN can give a metal moments that are too large, or that the real one lacks, and can choose the wrong order."], "values": {"formation_energy_eV_per_atom": -0.773, "energy_above_hull_meV_per_atom": 47, "band_gap_eV": 0.0, "states_at_fermi_level_per_eV_per_atom": 0.49, "unenhanced_sommerfeld_coefficient_mJ_per_K2_per_mol_of_atoms": 1.16, "density_g_per_cm3": 7.58, "volume_Å3_per_atom": 13.86, "magnetic_order_without_4f_moments": "ferrimagnetic", "kind_of_order_is_decided_in_this_method": true, "net_moment_without_4f_moments_μB_per_formula_unit": 1.3, "dimensions_of_bonding": 3, "is_polar": false, "nearest_neighbours_Å": {"Co–P": 2.15, "Pr–P": 2.88}, "neighbours": {"Pr1": "6 P (2 at 2.96 and 4 at 3.06 Å), 10 Co at 2.99 to 3.22 Å and 2 Pr at 3.79 Å [PrP₆ trigonal prism; 2 more P at 3.57 Å]", "Pr2": "6 P (2 at 2.88, 2 at 2.95 and 2 at 2.97 Å), 10 Co at 2.95 to 3.41 Å and 2 Pr at 3.79 Å [PrP₆ trigonal prism; 1 more P at 3.70 Å]", "Co1": "4 P (2 at 2.15 and 2 at 2.26 Å), 6 Co (4 at 2.59 and 2 at 2.78 Å) and 2 Pr at 3.10 Å [CoP₄ tetrahedron, angles 97 to 114°]", "Co2": "5 P (1 at 2.30 and 4 at 2.56 Å) and 8 Co (2 at 2.60, 2 at 2.78 and 4 at 2.81 Å)", "Co3": "3 P (1 at 2.27 and 2 at 2.40 Å) and 6 Pr (4 at 2.95 and 2 at 2.99 Å) [CoP₃ trigonal plane]", "Co4": "4 P (1 at 2.32, 2 at 2.34 and 1 at 2.36 Å), 5 Co (1 at 2.43, 2 at 2.76 and 2 at 2.81 Å) and 3 Pr (2 at 3.01 and 1 at 3.14 Å) [CoP₄ tetrahedron, angles 107 to 113°]", "Co5": "4 P (2 at 2.22, 1 at 2.27 and 1 at 2.44 Å), 4 Co (2 at 2.76 and 2 at 2.78 Å) and 4 Pr (1 at 3.01, 2 at 3.07 and 1 at 3.22 Å) [CoP₄ tetrahedron, angles 103 to 118°]", "Co6": "4 P (1 at 2.22, 1 at 2.27 and 2 at 2.31 Å), 5 Co (2 at 2.59 and 3 at 2.60 Å) and 3 Pr (1 at 3.05 and 2 at 3.16 Å) [CoP₄ tetrahedron]", "P1 and P3": "7 Co at 2.15 to 2.56 Å and 2 Pr at 2.88 to 2.96 Å", "P2": "5 Co (2 at 2.22, 2 at 2.26 and 1 at 2.27 Å) and 4 Pr at 2.97 Å", "P4": "5 Co at 2.22 to 2.40 Å and 4 Pr (2 at 2.95 and 2 at 3.06 Å)"}, "lowest_mixture_of_other_formulas": [{"formula": "PrCo5P3", "space_group": "Cmcm", "share_of_atoms": 0.75, "formation_energy_eV_per_atom": -0.702, "structure_is_by_analogy": true}, {"formula": "PrP", "space_group": "Fm-3m", "share_of_atoms": 0.167, "formation_energy_eV_per_atom": -1.764, "structure_is_from": "the Materials Project"}, {"formula": "Co", "share_of_atoms": 0.083}], "energy_above_that_mixture_meV_per_atom": 47}, "structure": {"origin_choice": 2, "cell": {"a": 3.793, "b": 10.593, "c": 12.417}, "sites": [["Pr", "2a", 0.25, 0.25, 0.0181], ["Pr", "4e", 0.25, 0.0647, 0.2934], ["Co", "2a", 0.25, 0.25, 0.4863], ["Co", "2b", 0.25, 0.75, 0.3501], ["Co", "2b", 0.25, 0.75, 0.7958], ["Co", "4e", 0.25, 0.1353, 0.785], ["Co", "4e", 0.25, 0.5478, 0.0712], ["Co", "4e", 0.25, 0.5837, 0.5039], ["P", "2b", 0.25, 0.75, 0.1647], ["P", "2b", 0.25, 0.75, 0.6131], ["P", "4e", 0.25, 0.0981, 0.601], ["P", "4e", 0.25, 0.5512, 0.8884]], "relaxed_in": "r²SCAN", "before_relaxation": {"source": "a calculated one from the Materials Project", "space_group": "Pmmn", "origin_choice": 2, "cell": {"a": 3.775, "b": 10.681, "c": 12.41}, "sites": [["Pr", "2a", 0.25, 0.25, 0.0218], ["Pr", "4e", 0.25, 0.066, 0.294], ["Co", "2a", 0.25, 0.25, 0.4871], ["Co", "2b", 0.25, 0.75, 0.3422], ["Co", "2b", 0.25, 0.75, 0.7946], ["Co", "4e", 0.25, 0.1324, 0.7898], ["Co", "4e", 0.25, 0.5468, 0.0694], ["Co", "4e", 0.25, 0.5835, 0.5036], ["P", "2b", 0.25, 0.75, 0.1612], ["P", "2b", 0.25, 0.75, 0.613], ["P", "4e", 0.25, 0.0993, 0.604], ["P", "4e", 0.25, 0.5547, 0.8861]]}}, "notes_on_the_results": {"notes": ["Through its 6 P, each Pr shares faces with 2 Pr, edges with 2 Pr and 10 Co, and corners with 4 Pr (Pr–P–Pr 131 to 134°) and 14 Co. Through its 3 to 5 P, each Co shares edges with 2 to 6 Pr and 0 to 10 Co, and corners with 0 to 8 Pr and 8 to 12 Co (Co–P–Co 105 to 149°).", "The relaxed crystal is itself among the listed phases, one from the Materials Project, and the Materials Project or the COD lists a sample in its space group."]}, "run_times": {"relaxation_and_ground_state": ["The learned potential PET-OMat, first guess at the structure, which DFT may not use (36 atoms): 9 s on 4 vCPUs (Intel Xeon).", "Our DFT code, r²SCAN single point (36 atoms, 20 k-points, spin-polarised): 8.4 min on 4 vCPUs (Intel Xeon).", "Our DFT code, r²SCAN single point (36 atoms, 96 k-points, spin-polarised, light settings): 5.8 min on 16 vCPUs (AMD EPYC).", "Our DFT code, r²SCAN relaxation, 3 runs (spin-polarised, 6 steps): from 65 s to 2.4 min (both of those: 36 atoms, 84 k-points) on 16 vCPUs, summing to 5.8 min.", "Our DFT code, r²SCAN single point, 66 runs: from 10 s (36 atoms, 96 k-points, light settings) to 13 min (36 atoms, 96 k-points, spin-polarised, light settings) on 16 vCPUs, summing to 2.3 h.", "Our DFT code, r²SCAN single point with band energies (36 atoms, 180 k-points, bands at 120 k-points, spin-polarised): 4.2 min on 16 vCPUs (Intel Xeon).", "Together these used 41 vCPU-hours."]}}